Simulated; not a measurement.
{"formula": "SrV4O10", "space_group": "P-1", "property": "surface energy and band edges", "of": {"face": "(0 0 1)", "termination": "O, with 2 O at 0.11 Å, 2 O at 0.36 Å, O at 0.50 Å and 4 V at 0.63 Å beneath it as cut"}, "method": {"name": "r²SCAN+U (U = 1 eV on V) on a slab, with HSE06 for the band edges that are marked so", "program": "dft", "known_error": "Magnets with a gap are untested, and on ten faces of other crystals ionisation energies were on average 0.8 eV too low in r²SCAN and 0.4 eV off in HSE06, and up to 1.7 and 1.1 too low. No slab in those tests had a U."}, "notes": ["The slab was started in the crystal's magnetic order, and no other was tried at the face.", "The band edges are the crystal's own, and leave out the face's states in the gap.", "The moments are sizes, for each element's outermost atoms, however deep those lie. Each is within a sphere whose radius is about 0.4 of its atom's shortest bond, so a change in that bond at the face changes the value by that alone.", "The cut breaks 18.6 V–O (2.25 to 2.63 Å) bonds per nm², for the two new faces together.", "In the slab's middle, the orbitals that have a U started from the crystal's own filling. Near its faces they went on from a thinner slab's, which had started from that too. The free atoms were slightly shaken. The outer ions' other fillings weren't searched, and one may lie lower.", "The slab is bare and stoichiometric. A learned potential (PET-OMat) chose its cut and starting positions, from which r²SCAN+U relaxed it, with its middle held. A reconstruction may have been missed.", "The remaining notes are on the crystal's structure and ground state.", "r²SCAN+U can choose the wrong magnetic order, or give one to a crystal that really has none.", "A U can give moments to a compound with one d electron that really has none, as it does the metal SrVO₃, and VO₂, whose ions really pair."], "caution": "Some of these results are doubtful; see the notes after them.", "structure": {"cell": {"a": 6.156, "b": 7.34, "c": 8.948, "alpha": 89.87, "beta": 87.73, "gamma": 72.61}, "sites": [["Sr", "2i", 0.1813, 0.2065, 0.0157], ["V", "2i", 0.1188, 0.9655, 0.661], ["V", "2i", 0.1334, 0.471, 0.6604], ["V", "2i", 0.4579, 0.3808, 0.3394], ["V", "2i", 0.4737, 0.8871, 0.336], ["O", "2i", 0.0751, 0.4939, 0.8424], ["O", "2i", 0.0836, 0.9643, 0.8448], ["O", "2i", 0.1563, 0.9655, 0.397], ["O", "2i", 0.1743, 0.4531, 0.4094], ["O", "2i", 0.198, 0.1935, 0.646], ["O", "2i", 0.2044, 0.7052, 0.6292], ["O", "2i", 0.4344, 0.3631, 0.1625], ["O", "2i", 0.4506, 0.9186, 0.1544], ["O", "2i", 0.4697, 0.8777, 0.6019], ["O", "2i", 0.4703, 0.3875, 0.6326]], "relaxed_in": "r²SCAN+U (U = 1 eV on V)", "starting_structure": "a calculated one from the Materials Project", "slab": {"atoms": 90, "thickness_A": 26.8, "surface_cell": {"a": 6.16, "b": 7.34, "gamma": 72.6}}}, "values": {"surface_energy_J_per_m2": 0.34, "ionisation_energy_eV": 5.9, "electron_affinity_eV": 4.69, "ionisation_energy_hse06_eV": 6.81, "electron_affinity_hse06_eV": 4.29, "gap_at_face_eV": 1.05, "filled_surface_states_above_valence_top_eV": 0.15, "tensile_surface_stress_averaged_over_directions_N_per_m": 3.2, "outer_atoms_move_out_from_slab_middle_A": {"O": 0.0}, "moment_within_spheres_of_topmost_atoms_μB": {"V": {"least": 0.13, "greatest": 0.66}}, "their_moment_within_spheres_in_the_crystal_μB": {"V": {"least": 0.12, "greatest": 0.66}}}, "ground_state": {"method": "r²SCAN+U", "program": "dft", "energy_above_hull_meV_per_atom": 0, "magnetic_order": "ferromagnetic", "kind_of_order_is_decided_in_this_method": false}, "notes_on_the_results": {"notes": ["In HSE06 the crystal and the slab may have their open shells in different states, so its band edges are less sure.", "The remaining notes are on the crystal's structure and ground state.", "The magnetic order is undecided, since the lowest states are too close to rank with confidence."]}, "run_times": {"this_property": ["The learned potential PET-OMat, first guess at the structure, which DFT may not use (30 atoms): 11 s on 4 vCPUs (AMD EPYC).", "The learned potential PET-OMat, screening and relaxations of candidate slabs, 4 runs: from 2.0 min (at most 96 atoms, 1 face) to 13 min (at most 96 atoms, 13 faces) on 16 vCPUs (AMD EPYC), summing to 26 min.", "r²SCAN+U relaxation in a fixed cell, 12 runs (spin-polarised): from 4.1 min (30 atoms, 40 k-points, 8 steps) to 61 min (90 atoms, 8 k-points, cell with vacuum, 10 steps) on 16 vCPUs (AMD EPYC), summing to 4.0 h.", "r²SCAN+U single point, 14 runs (spin-polarised): from 27 s (30 atoms, 36 k-points) to 16 min (90 atoms, 15 k-points, cell with vacuum) on 16 vCPUs (AMD EPYC), summing to 53 min.", "r²SCAN+U single point (90 atoms, 20 k-points, spin-polarised, cell with vacuum): 8.1 min on 32 vCPUs (AMD EPYC).", "r²SCAN+U single point with band energies, 3 runs (90 atoms, spin-polarised, cell with vacuum): from 10 min (12 k-points, bands at 20 k-points) to 20 min (20 k-points, bands at 20 k-points) on 32 vCPUs (AMD EPYC), summing to 45 min.", "r²SCAN+U single point with band energies (30 atoms, 24 k-points, bands at 1 k-point, spin-polarised): 44 s on 16 vCPUs (Intel Xeon).", "HSE06 single point with band energies (30 atoms, 24 k-points, bands at 2 k-points, spin-polarised): 9.2 min on 16 vCPUs (AMD EPYC).", "HSE06 single point (60 atoms, 4 k-points, spin-polarised, cell with vacuum): 39 min on 16 vCPUs (AMD EPYC).", "HSE06 single point, unfinished, 2 runs (60 atoms, 6 k-points, spin-polarised, cell with vacuum): 10 h each on 16 vCPUs (AMD EPYC).", "Together these used 446 vCPU-hours.", "These runs were for 4 cuts of its faces together."]}}